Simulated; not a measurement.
{"formula": "Bi5CuS8", "space_group": "C2", "property": "elastic stiffness", "method": {"name": "r²SCAN, from the stresses under strains of about 1% with the atoms relaxed, at 0 K", "program": "dft", "known_error": "In our tests of r²SCAN on semiconductors and insulators without moments, the bulk modulus was typically 6% from the measured one (167 crystals), and the shear modulus 4%, mostly too high (57)."}, "notes": ["The constants are the independent ones, in Voigt's notation, with x along a and y in the plane of a and b.", "The first three moduli are a polycrystal's, as Hill's means of Reuss's and Voigt's bounds, and they give the sound speeds and the Debye temperature. The hydrostatic bulk modulus is a single crystal's, in the limit of zero pressure. The minimum conductivity is Cahill's estimate of what vibrations alone would carry in the same solid fully disordered, at high temperature, and isn't the crystal's.", "An elastically stable crystal can still have unstable vibrations.", "The values leave out spin–orbit coupling.", "The remaining notes are on the crystal's structure and ground state.", "r²SCAN puts Cu's and Ag's filled d levels too high, so such a compound's gap is typically 0.6 to 1.1 eV too narrow, and can close.", "With spin–orbit coupling a gap in r²SCAN is usually too narrow, so it needn't be nearer the real one than the gap without."], "structure": {"cell": {"a": 13.155, "b": 4.054, "c": 14.283, "beta": 114.47}, "sites": [["Bi", "2a", 0, 0, 0], ["Bi", "4c", 0.1561, 0.5033, 0.8447], ["Bi", "4c", 0.2154, 0.5461, 0.3655], ["Cu", "2b", 0, 0.7221, 0.5], ["S", "4c", 0.0061, 0.9959, 0.8052], ["S", "4c", 0.1259, 1.0018, 0.4523], ["S", "4c", 0.1424, 0.5185, 0.6531], ["S", "4c", 0.1631, 0.4933, 0.0681]], "relaxed_in": "r²SCAN", "starting_structure": "a calculated one from the Materials Project"}, "values": {"bulk_modulus_GPa": 44.2, "shear_modulus_GPa": 22.4, "young_modulus_GPa": 57.5, "poisson_ratio": 0.28, "elastically_stable": true, "elastic_constants_GPa": {"C11": 73.5, "C12": 36.2, "C13": 33.5, "C22": 85.0, "C23": 21.6, "C33": 65.3, "C44": 14.2, "C55": 25.1, "C66": 36.4, "C15": -7.5, "C25": -3.5, "C35": -4.6, "C46": -4.5}, "density_g_per_cm3": 6.54, "hydrostatic_bulk_modulus_GPa": 43.2, "bulk_modulus_bounds_GPa": [43.2, 45.2], "shear_modulus_bounds_GPa": [20.9, 24.0], "universal_anisotropy_index": 0.79, "bulk_over_shear_modulus": 1.97, "young_moduli_along_x_y_z_GPa": [47.4, 66.6, 49.6], "linear_compressibilities_along_x_y_z_per_TPa": [6.06, 6.76, 10.3], "longitudinal_sound_speed_km_per_s": 3.37, "transverse_sound_speed_km_per_s": 1.85, "mean_sound_speed_km_per_s": 2.06, "debye_temperature_K": 211, "minimum_lattice_thermal_conductivity_W_per_m_K": 0.46}, "ground_state": {"method": "r²SCAN", "program": "dft", "energy_above_hull_meV_per_atom": 11, "magnetic_order": "none"}, "run_times": {"this_property": ["r²SCAN relaxation in a fixed cell for the elastic constants, 9 runs (14 atoms, 180 k-points): from 44 s (4 steps) to 1.9 min (7 steps) on 16 vCPUs (AMD EPYC), summing to 11 min.", "r²SCAN single point for the elastic constants (14 atoms, 180 k-points): 15 s on 16 vCPUs (AMD EPYC).", "Together these used 3.0 vCPU-hours."]}}